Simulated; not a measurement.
{"series": "Capture at the levels of Cd_Si in β-Si₃N₄", "what_changes": "the charge", "about": "These values are gathered from the members' own records, and the series may have further members that aren't given here. A pair of members is compared in the methods that have both. The methods disagree on it if two put it in opposite orders, each by more than any stated margin, and it's otherwise too close to tell if one is within that margin. Signs are counted likewise. A percentage is null where the mean size is within the margin. Agreement between methods doesn't show that they're right.", "quantities": [{"quantity": "the level above the valence band, in eV", "methods_and_checks": ["DFT, in supercells of 120 to 224 sites, with the screened hybrid HSE06, r²SCAN with 1/ε∞ of exact exchange (DD-r²SCAN), the middle-range hybrid HISS and plain r²SCAN. Each has its own band edges and its own curves, along the line between the two charges' minima. A small v is a vacancy. HSE06's levels passed their lab check, missing 55 measured ones, mostly in Si, Ge and GaN, by 0.13 eV on average (10% of the gap), while HISS's and r²SCAN's failed it. HSE06's differences within a host missed by 0.14 eV, nearly their own mean size, its only three in oxides were about 0.4 eV too shallow, and no gate oxide or silicon nitride was checked."], "members": [{"member": "(+1/0)", "note": "Its own record has further notes. It's outside the gap in r²SCAN.", "DD-r²SCAN": 0.4, "HISS": 0.46, "r²SCAN": -0.66}, {"member": "(0/-1)", "note": "Its own record has further notes.", "HSE06": 0.7, "DD-r²SCAN": 1.26, "HISS": 1.12, "r²SCAN": 0.35}, {"member": "(-1/-2)", "HSE06": 1.44, "DD-r²SCAN": 2.04, "HISS": 1.93, "r²SCAN": 0.95}]}, {"quantity": "the mean of the two charges' relaxation energies, in eV"}, {"quantity": "the classical barrier to capturing a hole, in eV, where the level is in the gap and the curves give one under 2.5", "methods_and_checks": ["DFT, in supercells of 120 to 224 sites, with the screened hybrid HSE06, r²SCAN with 1/ε∞ of exact exchange (DD-r²SCAN), the middle-range hybrid HISS and plain r²SCAN. Each has its own band edges and its own curves, along the line between the two charges' minima. A small v is a vacancy. These missed their lab check: half of 16 in HSE06 were 0.12 to 2.3 eV where the measured activation energy is under 0.09, so a high one doesn't show that the real capture is slow."], "members": [{"member": "(+1/0)", "note": "Its own record has further notes. DD-r²SCAN's and HISS's rest on an extended curve."}, {"member": "(0/-1)", "note": "Its own record has further notes. HSE06's, DD-r²SCAN's, HISS's and r²SCAN's rest on an extended curve.", "HSE06": 0.02, "HISS": 0.05, "r²SCAN": 0.0}, {"member": "(-1/-2)", "note": "HSE06's, DD-r²SCAN's, HISS's and r²SCAN's rest on an extended curve."}]}]}